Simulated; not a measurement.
{"formula": "WSb2S", "space_group": "C2/m", "property": "Mössbauer parameters", "of": {"nucleus": "121Sb"}, "method": {"name": "r²SCAN", "program": "dft", "known_error": "In our tests its isomer shifts missed 16 measured ones by 0.5 mm/s on average, and its quadrupole couplings missed 83 measured ones of various elements, three of them Sb's, by 10% in the median."}, "notes": ["The parameters are for atoms at rest. Velocities are for the γ ray of 37.13 keV. The coupling is eQVzz, for the ground level's tabulated quadrupole moment Q of −543 mb (Stone, IAEA, INDC(NDS)-0833, 2021). A site's number counts its element's sites in the structure's order.", "The isomer shift is against InSb, from the density at the nucleus by a straight line that is fitted to the measured shifts of 16 sites. In our tests that line put InSb itself at +0.47 mm/s, and not at zero. How well it ranks similar crystals hasn't been tested.", "Spin–orbit coupling is left out, which can move the gradients at and beside W and Sb. In our tests it moved some heavy elements' by next to nothing, and Bi's in Bi₂Se₃ by over half."], "values": {"sites": {"Sb1": {"isomer_shift_mm_per_s": -3.07, "quadrupole_coupling_mm_per_s": -4.76, "Vzz_1e21_V_per_m2": 10.9, "asymmetry": 0.75, "Vzz_axis": "along a"}, "Sb2": {"isomer_shift_mm_per_s": -0.07, "quadrupole_coupling_mm_per_s": 12.24, "Vzz_1e21_V_per_m2": -27.9, "asymmetry": 0.57, "Vzz_axis": "at 48° to its shortest bond (to W)"}}, "mean_isomer_shift_mm_per_s": -1.57}, "structure": {"cell": {"a": 18.462, "b": 3.231, "c": 6.538, "beta": 94.05}, "sites": [["W", "4i", 0.2439, 0, 0.3318], ["Sb", "4i", 0.0224, 0, 0.7962], ["Sb", "4i", 0.1731, 0, 0.925], ["S", "4i", 0.3441, 0, 0.5869]], "relaxed_in": "r²SCAN", "starting_structure": "a calculated one from the Alexandria database"}, "ground_state": {"method": "r²SCAN", "program": "dft", "energy_above_hull_meV_per_atom": 54, "magnetic_order": "none"}, "notes_on_the_results": {"notes": ["By Löwdin's projections, Sb1's valence shell holds 1.82 s and 3.12 p electrons, of which the p orbital along the axis of Vzz holds 0.95 electrons, and the two across it 1.09 each on average; Sb2's valence shell holds 1.65 s and 3.34 p electrons, of which the p orbital along the axis of Vzz holds 1.30 electrons, and the two across it 1.02 each on average. These counts move charge from anions to cations, so they compare only between sites with like neighbours, and to about 0.03 electron. In our tests such counts followed large changes of a gradient, but not always those of about 10%. In a few test crystals an s electron was worth about −19 mm/s of shift, and a p electron +1."]}, "run_times": {"this_property": ["r²SCAN single point with electric field gradients, 2 runs (8 atoms): 17 s (1,080 k-points) and 32 s (2,250 k-points) on 16 vCPUs (AMD EPYC).", "r²SCAN single point (8 atoms, 480 k-points): 10 s on 16 vCPUs (AMD EPYC).", "Together these used 16 vCPU-minutes."]}}